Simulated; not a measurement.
{"formula": "Bi3SbO7", "space_group": "P-1", "property": "refractive index and optical absorption", "method": {"name": "r²SCAN by independent particles, moved to HSE06's gap, without excitons, local fields, phonons or spin–orbit coupling", "program": "dft", "known_error": "In our tests on 54 crystals with direct gaps over 1.2 eV, it missed the refractive index measured below the gap by 3% on average, while Abbe numbers were about a quarter too high, and absorption near the edge was often only half the measured."}, "notes": ["If p, d or f levels of Bi and Sb form a band edge, spin–orbit coupling mixes them, which can brighten a weak or forbidden transition, though not one that parity forbids, and can shrink the spread between polarisations.", "The onsets share the error of HSE06's gap. In our tests on 56 compounds of Tl, Pb or Bi, HSE06 without spin–orbit coupling missed the measured gap by 0.5 eV on average, and was usually too wide.", "Coordinates of k are in the reciprocal axes of the conventional cell.", "The remaining notes are on the crystal's structure and ground state.", "With spin–orbit coupling a gap in r²SCAN is usually too narrow, so it needn't be nearer the real one than the gap without."], "caution": "Some of these results are doubtful; see the notes after them.", "values": {"refractive_index_at_long_wavelengths": 2.25, "electronic_permittivity": 5.08, "refractive_index_at_589_nm": 2.34, "refractive_index_at_589_nm_by_polarisation": {"at 23° from a": 2.29, "at 42° from b": 2.34, "at 4° from c": 2.38}, "birefringence_at_long_wavelengths": 0.077, "birefringence_at_589_nm": 0.086, "abbe_number": 21, "onset_of_direct_absorption_at_1_per_μm_eV": 3.83, "onset_above_band_gap_eV": 0.31, "onset_of_direct_absorption_at_10_per_μm_eV": 4.27, "direct_absorption_at_589_nm_per_μm": 0, "efficiency_of_an_ideal_solar_cell_0.5_μm_thick_by_direct_absorption_percent": 0.3}, "structure": {"cell": {"a": 6.643, "b": 7.032, "c": 7.62, "alpha": 73.5, "beta": 89.24, "gamma": 75.84}, "sites": [["Bi", "2i", 0.2611, 0.543, 0.3678], ["Bi", "2i", 0.2647, 0.4962, 0.8777], ["Bi", "2i", 0.4883, 0.009, 0.2557], ["Sb", "1a", 0, 0, 0], ["Sb", "1b", 0, 0, 0.5], ["O", "2i", 0.0942, 0.9279, 0.2687], ["O", "2i", 0.1118, 0.7026, 0.6189], ["O", "2i", 0.1141, 0.7017, 0.0355], ["O", "2i", 0.2738, 0.0576, 0.524], ["O", "2i", 0.2741, 0.0499, 0.9424], ["O", "2i", 0.4703, 0.3775, 0.1839], ["O", "2i", 0.4722, 0.3381, 0.6371]], "relaxed_in": "r²SCAN", "starting_structure": "a measured one from the Crystallography Open Database"}, "ground_state": {"method": "r²SCAN", "program": "dft", "energy_above_hull_meV_per_atom": 0, "magnetic_order": "none"}, "notes_on_the_results": {"notes": ["Every transition is moved up by 0.68 eV, which makes the least direct gap 3.61 eV, as in HSE06. The band gap in HSE06 is 3.53 eV, and without phonons nothing is absorbed between the two.", "The transition across r²SCAN's least direct gap, at a point near k = (0.25, 0.37, −0.01), is weak: its Kane energy 2|p|²/m is 0.07 eV, as a mean over polarisations. The first transition at that point whose mean Kane energy is 1 eV or more lies 0.77 eV higher.", "Some polarisation reaches 1 per μm at 3.78 eV, and at 4.00 eV all of them do, a spread of 0.22 eV. The first polarisation lies at 25° from b and the last at 38° from c, 70° apart.", "Up to 11 eV, the mean ε₂, smoothed, has a peak of 7.1 at 6.2 eV.", "Spin–orbit coupling, which is left out, narrows the least direct gap by 0.26 eV, and may move the onsets by as much.", "The remaining notes are on the crystal's structure and ground state.", "Without spin–orbit coupling, a wide gap in r²SCAN of an oxide of Bi is typically within about 10% of the measured edge of absorption."]}, "run_times": {"this_property": ["HSE06 single point with band energies (22 atoms, 36 k-points, bands at 3 k-points): 42 s on 16 vCPUs (AMD EPYC).", "r²SCAN single point with independent-particle optics (22 atoms, 60 k-points, 70 empty bands): 12 min on 4 vCPUs (AMD EPYC 9R45).", "r²SCAN single point with independent-particle optics (22 atoms, 60 k-points, 1 k-point for the optics, 36 empty bands): 14 s on 16 vCPUs (AMD EPYC).", "Together these used 64 vCPU-minutes."]}}